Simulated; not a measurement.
{"formula": "BaAg2SiS4", "space_group": "I222", "property": "electronic permittivity and Born charges", "method": {"name": "HSE06 perturbation theory, with the ions held, on the structure from r²SCAN", "program": "dft", "known_error": "In our tests of HSE06 on 19 crystals without moments, the electronic permittivity was typically 2% from the measured one, and at worst 35% too low."}, "notes": ["The indices and the reflectance, at normal incidence, hold well below the gap and above the vibrations, and the polarisability is by Clausius and Mossotti's relation. A single permittivity is a mean over directions, and the single index and the reflectance follow from the mean electronic permittivity. The principal indices are listed lowest first, and the birefringence is their spread.", "Tensors have x along a and y in the plane of a and b, and a Born tensor is that of the atom at its site's listed position, with a row for each direction of the field.", "The structure's stability wasn't tested in HSE06.", "The remaining notes are on the crystal's structure and ground state.", "r²SCAN puts Cu's and Ag's filled d levels too high, so such a compound's gap is typically 0.6 to 1.1 eV too narrow, and can close."], "caution": "Some of these results are doubtful; see the notes after them.", "structure": {"cell": {"a": 6.692, "b": 6.915, "c": 8.014}, "sites": [["Ag", "4i", 0, 0, 0.2962], ["Ba", "2b", 0.5, 0, 0], ["Si", "2d", 0, 0.5, 0], ["S", "8k", 0.1831, 0.3179, 0.151]], "relaxed_in": "r²SCAN", "starting_structure": "a calculated one, made by putting other elements into a structure from the Materials Project or the Crystallography Open Database and relaxing it with the learned potential PET-OMat"}, "values": {"electronic_permittivity": 5.31, "refractive_index": 2.3, "principal_refractive_indices": [2.217, 2.326, 2.369], "birefringence": 0.152, "reflectance_below_the_gap": 0.156, "electronic_polarisability_Å3_per_formula_unit": 26.1, "electronic_permittivity_tensor": [[5.61, 0, 0], [0, 5.41, 0], [0, 0, 4.92]], "born_charges_e": [{"site": "Ag", "mean": 1.07, "tensor": [[1.25, 0.07, 0], [0.2, 1.3, 0], [0, 0, 0.67]]}, {"site": "Ba", "mean": 2.81, "tensor": [[2.47, 0, 0], [0, 2.9, 0], [0, 0, 3.05]]}, {"site": "Si", "mean": 2.86, "tensor": [[2.97, 0, 0], [0, 2.54, 0], [0, 0, 3.07]]}, {"site": "S", "mean": -1.95, "tensor": [[-1.99, 0.54, -0.19], [0.42, -2.01, 0.37], [-0.16, 0.41, -1.86]]}]}, "ground_state": {"method": "r²SCAN", "program": "dft", "energy_above_hull_meV_per_atom": 0, "magnetic_order": "none"}, "notes_on_the_results": {"notes": ["Where the gap without exact exchange is narrow or closed, as it is here, HSE06's electronic permittivity can be far off."]}, "run_times": {"this_property": ["HSE06 single point (8 atoms, 3×3×3 k-mesh): 20 s on 16 vCPUs (Intel Xeon).", "HSE06 DFPT permittivity and Born charges with their ground state (8 atoms, 3×3×3 k-mesh, further k-points of its own for the field's response): 66 s on 16 vCPUs (Intel Xeon).", "Together these used 23 vCPU-minutes."]}}